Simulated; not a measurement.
{"property": "hyperfine couplings of a paramagnetic defect, as ESR and ENDOR would see them", "host": "α-Al₂O₃", "formula": "Al2O3", "defect": "N on a site of O next to Zn on a site of Al", "symbol": "N_O–Zn_Al", "charge": 0, "spin_S": "1", "method": "Every coupling is calculated by DFT, and not measured, in the plane-wave PAW program VASP 6.6.1 (a patched build), with the tensors as in Szász, Hornos, Marsman and Gali (Phys. Rev. B 88, 075202). Each is under its method's name: the screened hybrid HSE06; DD-PBE0, an unscreened hybrid with a share of 1/ε∞ = 0.322 of exact exchange (with ε∞ from r²SCAN in our DFT code); the meta-GGA r²SCAN; or the GGA PBEsol. With less exact exchange a trapped carrier tends to spread further. The cell has 190 sites, on r²SCAN's lattice from our DFT code, with the Γ point alone, a cutoff of 400 eV and the PAW files Al_GW, N, O and Zn_GW. The starting structure and the spin came from an earlier search over sites, shapes and spins, in r²SCAN and HSE06 in our DFT code. HSE06 relaxed it at that spin, aiming at forces under 0.05 eV/Å. Each method was then made self-consistent at that one structure and spin, from HSE06's orbitals. The contact term includes VASP's perturbative term for the core's polarisation at N and O, which VASP finds with a GGA's potential in every method. It leaves out the frozen core's polarisation at Al and Zn. The calculation is scalar-relativistic, with no spin–orbit coupling, and so has no g shift and no orbital term. It has no vibrations either. Nuclear spins, moments and abundances are from EasySpin's table, after Stone (IAEA INDC(NDS)-0658 and 0650). For Zn the quadrupole moment is from Stone's later table (INDC(NDS)-0833).", "lab_check": "For nuclei other than transition-metal guests' own, the method passed its check against 73 measured couplings of 45 centres: HSE06's median error in a coupling's size was 7%, with 65 within 30%. DD-PBE0's was 7%, r²SCAN's 10% and PBEsol's 19%. HSE06's median error in 16 measured quadrupole couplings' sizes was 8%, and 58 of 71 centres had the point group of their source's model. Signs weren't checked, and many of the measured values were read from abstracts or from others' tables. Another 8 measured centres have no finished calculation.", "known_error": "In tests in HSE06 on a few centres, the largest coupling of the atom with the most spin changed by up to 7% in a cell twice as large (5 centres, in SiC, AlN, Si₃N₄ and HfO₂), by up to 3% with a higher cutoff and finer grids (9 centres), and by under 1% when relaxed further (10). In the first two of those tests, weaker couplings changed by up to 11% and 6%. All of those were at the Γ point. For five more centres in smaller cells of InGaZnO₄, In₂O₃ and ZnO, three of them at a mean-value point, the higher cutoff and finer grids changed none by over 4%. In narrower gaps the spin reaches further, and the errors are larger: for Se⁺ in Si, in PBEsol, 512 sites on a mesh changed the nearest Si's coupling by about 20%, and a weaker one by over a factor of two. Each PAW file was tested on a few small radicals or free ions, against all-electron X2C in PySCF in the same functional, with the coupling's operator by our own code. Each isotope below has VASP's error in a for the worst test with s-like spin, and for the worst with pure p or d spin, whose a comes from polarisation alone, where there was such a test. Those errors are percentages of the all-electron HSE06 value, and a positive one lies on the side away from zero. With p or d spin, much of r²SCAN's and PBEsol's difference from HSE06 in a is this error in the core's treatment, so b and the atoms' spins compare the functionals more fairly. The field gradients weren't tested in that way. Quadrupole couplings of B, Zn, Ga, Ge and In may be somewhat off. Searching 61 defects again, with three times the random moves, found a lower state at 7 of their 183 stable charges (4%).", "definitions": "Couplings are for H = S·A·I, with the state's whole spin S, and include the sign of the isotope's magnetic moment. The isotropic part a is the contact term. The axial part b is half of the dipolar principal value of largest size, so an axial tensor has a + 2b along its axis and a − b across it. At g = 2, 28.0 MHz splits a line by 1 mT. Vzz is the electric field gradient's principal value of largest size, and η is |Vxx − Vyy|/|Vzz|. In the methods other than HSE06, b and Vzz are from the principal values whose axes lie nearest to HSE06's. An atom's spin is the net spin, in electrons, of all the space that is nearer to it than to any other atom, so a vacancy's is shared among its neighbours. The parts by angular momentum are those within its PAW sphere, which misses much of a diffuse orbital and can take in some of a neighbour's. Places are in Å from the defect's middle. They and the axes are in the Cartesian frame of the primitive cell below. A small v is a vacancy.", "notes": ["The quadrupole coupling of Al may be somewhat too small, through its PAW file."], "structure_in_HSE06": {"in_words": "One N lies on a 4-fold site of O, with 3 Al at 1.90 to 2.23 Å and 1 Zn at 2.28 Å. One Zn lies on a 6-fold site of Al, with 5 O at 1.91 to 2.22 Å and 1 N at 2.28 Å. Those two atoms are 2.28 Å apart.", "atoms_as_element_x_y_z_spin": ["N -0.84 -0.01 -0.77 1.55", "Zn 0.84 0.01 0.77 0.04", "Al -1.61 -1.47 0.19 0.00", "O 2.63 -0.08 1.44 0.01", "O 0.02 1.64 1.41 0.03", "O -0.20 -1.47 1.47 0.01", "Al -1.59 1.53 -1.70 0.01", "O 1.55 -1.22 -0.83 0.07", "O 1.54 1.35 -0.86 0.03", "Al 0.93 0.08 -2.12 0.02"]}, "spin_on_all_atoms_by_element": {"HSE06": {"Al": 0.02, "N": 1.55, "O": 0.39, "Zn": 0.04}, "DD-PBE0": {"Al": 0.02, "N": 1.59, "O": 0.35, "Zn": 0.03}, "r²SCAN": {"Al": 0.02, "N": 1.48, "O": 0.45, "Zn": 0.05}, "PBEsol": {"Al": 0.04, "N": 1.36, "O": 0.54, "Zn": 0.07}}, "isotopes": {"¹⁴N": {"I": "1", "γ/2π_MHz/T": 3.078, "Q_barn": 0.02044, "natural_abundance_percent": 99.632, "tests_on_radicals": {"with s-like spin": {"all_electron_a_in_HSE06_MHz": 127, "VASP's_error_percent": {"HSE06": 2, "r²SCAN": 13, "PBEsol": 5}}, "with pure p spin": {"all_electron_a_in_HSE06_MHz": 26.2, "VASP's_error_percent": {"HSE06": 6, "r²SCAN": 67, "PBEsol": 22}}, "VASP's_error_in_b_in_HSE06_percent": 3}}, "⁶⁷Zn": {"I": "5/2", "γ/2π_MHz/T": 2.669, "Q_barn": 0.122, "natural_abundance_percent": 4.1, "tests_on_radicals": {"with s-like spin": {"all_electron_a_in_HSE06_MHz": 577, "VASP's_error_percent": {"HSE06": -2, "r²SCAN": -1, "PBEsol": 0}}, "VASP's_error_in_b_in_HSE06_percent": 3}}, "²⁷Al": {"I": "5/2", "γ/2π_MHz/T": 11.103, "Q_barn": 0.1466, "natural_abundance_percent": 100.0, "tests_on_radicals": {"with s-like spin": {"all_electron_a_in_HSE06_MHz": 640, "VASP's_error_percent": {"HSE06": -1, "r²SCAN": -5, "PBEsol": 0}}, "with pure p spin": {"all_electron_a_in_HSE06_MHz": -118, "VASP's_error_percent": {"HSE06": 4, "r²SCAN": 11, "PBEsol": -4}}, "VASP's_error_in_b_in_HSE06_percent": 0}}, "¹⁷O": {"I": "5/2", "γ/2π_MHz/T": -5.774, "Q_barn": -0.0256, "natural_abundance_percent": 0.038, "tests_on_radicals": {"with s-like spin": {"all_electron_a_in_HSE06_MHz": -275, "VASP's_error_percent": {"HSE06": 3, "r²SCAN": 15, "PBEsol": 6}}, "with pure p spin": {"all_electron_a_in_HSE06_MHz": -58.8, "VASP's_error_percent": {"HSE06": 5, "r²SCAN": 69, "PBEsol": 19}}, "VASP's_error_in_b_in_HSE06_percent": 2}}}, "about_the_shells": "No symmetry was imposed on the runs. The approximate point group has those of the crystal's operations that keep the nearby atoms within 0.07 Å (0.2 Å in a flexible network, if its bonds match), and the main spins and their couplings within 15%, in HSE06 or on a mesh if one was run. Spins and tensors are averaged over it, since the supercell and its k-point often have less symmetry than the defect. Where they split like nuclei by more than that, the group found is too low. A shell is the nuclei of one element that lie about as far from the defect's middle and whose principal values match within about 5% of the largest, by symmetry or by chance. Its values are their mean, and its place, neighbours and axis are those of one of them. Only the defect's own atoms, those with the most spin and the most strongly coupled are given, and none that lies nearly as close to the defect's image in the next cell. The values are for one frozen structure, whose spin can be gathered on fewer atoms than ESR finds. A real centre that hops or tunnels between like distortions shows their average, and one on another of the host's sites may differ.", "approximate_point_group": "C1", "shells": [{"nucleus": "¹⁴N", "count": 1, "role": "the defect's own and the one with the most spin in HSE06", "place_Å": "-0.84 -0.01 -0.77", "neighbours": "3 Al at 1.90 to 2.23 Å and 1 Zn at 2.28 Å", "spin_on_each_atom": {"HSE06": 1.553, "DD-PBE0": 1.593, "r²SCAN": 1.48, "PBEsol": 1.361}, "spin_in_its_sphere_in_HSE06": {"s": 0.032, "p": 1.05}, "isotropic_a_MHz": {"HSE06": 15.2, "DD-PBE0": 16.2, "r²SCAN": 37.8, "PBEsol": 13.7}, "core's_part_of_a_in_HSE06_MHz": -39.1, "axial_b_MHz": {"HSE06": -19.8, "DD-PBE0": -20.3, "r²SCAN": -19.0, "PBEsol": -17.0}, "principal_values_in_HSE06_MHz": [38.1, 31.9, -24.4], "axis_of_b_in_HSE06": "0.14 0.83 -0.54", "quadrupole_coupling_eQVzz/h_MHz": {"HSE06": -6.21, "DD-PBE0": -6.38, "r²SCAN": -5.86, "PBEsol": -5.3}, "η_in_HSE06": 0.09}, {"nucleus": "⁶⁷Zn", "count": 1, "role": "the defect's own", "place_Å": "0.84 0.01 0.77", "from_the_nearest_atom_with_the_most_spin_Å": 2.28, "neighbours": "5 O at 1.91 to 2.22 Å and 1 N at 2.28 Å", "spin_on_each_atom": {"HSE06": 0.038, "DD-PBE0": 0.034, "r²SCAN": 0.053, "PBEsol": 0.065}, "spin_in_its_sphere_in_HSE06": {"s": -0.005, "p": -0.003, "d": 0.042}, "isotropic_a_MHz": {"HSE06": -11.3, "DD-PBE0": -11.2, "r²SCAN": -12.2, "PBEsol": -7.41}, "axial_b_MHz": {"HSE06": 2.88, "DD-PBE0": 2.66, "r²SCAN": 3.6, "PBEsol": 3.94}, "principal_values_in_HSE06_MHz": [-14.8, -13.6, -5.56], "axis_of_b_in_HSE06": "0.75 -0.04 0.66", "quadrupole_coupling_eQVzz/h_MHz": {"HSE06": 18.5, "DD-PBE0": 18.6, "r²SCAN": 19.0, "PBEsol": 18.5}, "η_in_HSE06": 0.05}, {"nucleus": "²⁷Al", "count": 1, "place_Å": "-1.61 -1.47 0.19", "from_the_nearest_atom_with_the_most_spin_Å": 1.9, "neighbours": "5 O at 1.84 to 1.97 Å and 1 N at 1.90 Å", "spin_on_each_atom": {"HSE06": -0.004, "DD-PBE0": -0.004, "r²SCAN": -0.007, "PBEsol": -0.002}, "spin_in_its_sphere_in_HSE06": {"s": -0.005, "p": -0.007, "d": 0.001}, "isotropic_a_MHz": {"HSE06": -21.4, "DD-PBE0": -21.8, "r²SCAN": -23.5, "PBEsol": -20.3}, "axial_b_MHz": {"HSE06": 1.16, "DD-PBE0": 1.18, "r²SCAN": 0.86, "PBEsol": 0.98}, "principal_values_in_HSE06_MHz": [-22.6, -22.5, -19.0], "axis_of_b_in_HSE06": "0.29 0.78 -0.55", "quadrupole_coupling_eQVzz/h_MHz": {"HSE06": -4.46, "DD-PBE0": -4.3, "r²SCAN": -4.85, "PBEsol": -5.26}, "η_in_HSE06": 0.35}, {"nucleus": "¹⁷O", "count": 1, "place_Å": "1.55 -1.22 -0.83", "from_the_nearest_atom_with_the_most_spin_Å": 2.68, "neighbours": "3 Al at 1.83 to 1.93 Å and 1 Zn at 2.14 Å", "spin_on_each_atom": {"HSE06": 0.07, "DD-PBE0": 0.064, "r²SCAN": 0.079, "PBEsol": 0.089}, "spin_in_its_sphere_in_HSE06": {"s": 0.003, "p": 0.062}, "isotropic_a_MHz": {"HSE06": -8.79, "DD-PBE0": -9.17, "r²SCAN": -10.5, "PBEsol": -7.45}, "core's_part_of_a_in_HSE06_MHz": 5.05, "axial_b_MHz": {"HSE06": -6.2, "DD-PBE0": -5.82, "r²SCAN": -6.83, "PBEsol": -7.26}, "principal_values_in_HSE06_MHz": [-21.2, -2.89, -2.3], "axis_of_b_in_HSE06": "0.81 -0.49 -0.32", "quadrupole_coupling_eQVzz/h_MHz": {"HSE06": 2.15, "DD-PBE0": 2.17, "r²SCAN": 1.98, "PBEsol": 1.93}, "η_in_HSE06": 0.66}, {"nucleus": "²⁷Al", "count": 1, "place_Å": "-1.59 1.53 -1.70", "from_the_nearest_atom_with_the_most_spin_Å": 1.94, "neighbours": "5 O at 1.84 to 1.96 Å and 1 N at 1.94 Å", "spin_on_each_atom": {"HSE06": 0.007, "DD-PBE0": 0.007, "r²SCAN": 0.004, "PBEsol": 0.008}, "spin_in_its_sphere_in_HSE06": {"s": -0.003, "p": -0.001, "d": 0.004}, "isotropic_a_MHz": {"HSE06": -13.5, "DD-PBE0": -13.6, "r²SCAN": -15.0, "PBEsol": -11.6}, "axial_b_MHz": {"HSE06": 2.36, "DD-PBE0": 2.4, "r²SCAN": 2.03, "PBEsol": 2.08}, "principal_values_in_HSE06_MHz": [-15.9, -15.8, -8.78], "axis_of_b_in_HSE06": "-0.34 0.80 -0.50", "quadrupole_coupling_eQVzz/h_MHz": {"HSE06": -2.51, "DD-PBE0": -2.37, "r²SCAN": -2.86, "PBEsol": -3.3}, "η_in_HSE06": 0.77}, {"nucleus": "¹⁷O", "count": 1, "place_Å": "-2.29 0.17 -2.93", "from_the_nearest_atom_with_the_most_spin_Å": 2.61, "neighbours": "4 Al at 1.86 to 1.99 Å", "spin_on_each_atom": {"HSE06": 0.046, "DD-PBE0": 0.042, "r²SCAN": 0.051, "PBEsol": 0.058}, "spin_in_its_sphere_in_HSE06": {"s": 0.002, "p": 0.04}, "isotropic_a_MHz": {"HSE06": -5.82, "DD-PBE0": -6.14, "r²SCAN": -6.78, "PBEsol": -4.48}, "core's_part_of_a_in_HSE06_MHz": 3.33, "axial_b_MHz": {"HSE06": -4.41, "DD-PBE0": -4.18, "r²SCAN": -4.83, "PBEsol": -5.06}, "principal_values_in_HSE06_MHz": [-14.6, -1.45, -1.38], "axis_of_b_in_HSE06": "0.58 -0.11 0.81", "quadrupole_coupling_eQVzz/h_MHz": {"HSE06": 2.03, "DD-PBE0": 2.08, "r²SCAN": 1.88, "PBEsol": 1.77}, "η_in_HSE06": 0.41}, {"nucleus": "¹⁷O", "count": 1, "place_Å": "0.08 -1.40 -2.89", "from_the_nearest_atom_with_the_most_spin_Å": 2.7, "neighbours": "4 Al at 1.85 to 2.03 Å", "spin_on_each_atom": {"HSE06": 0.04, "DD-PBE0": 0.037, "r²SCAN": 0.044, "PBEsol": 0.051}, "spin_in_its_sphere_in_HSE06": {"s": 0.002, "p": 0.034}, "isotropic_a_MHz": {"HSE06": -5.6, "DD-PBE0": -5.9, "r²SCAN": -6.82, "PBEsol": -4.45}, "core's_part_of_a_in_HSE06_MHz": 2.82, "axial_b_MHz": {"HSE06": -3.79, "DD-PBE0": -3.61, "r²SCAN": -4.13, "PBEsol": -4.45}, "principal_values_in_HSE06_MHz": [-13.2, -1.84, -1.79], "axis_of_b_in_HSE06": "-0.38 0.51 0.77", "quadrupole_coupling_eQVzz/h_MHz": {"HSE06": 2.21, "DD-PBE0": 2.22, "r²SCAN": 2.09, "PBEsol": 2.06}, "η_in_HSE06": 0.65}, {"nucleus": "¹⁷O", "count": 1, "place_Å": "-2.29 -0.08 1.42", "from_the_nearest_atom_with_the_most_spin_Å": 2.63, "neighbours": "4 Al at 1.85 to 2.01 Å", "spin_on_each_atom": {"HSE06": 0.042, "DD-PBE0": 0.038, "r²SCAN": 0.049, "PBEsol": 0.059}, "spin_in_its_sphere_in_HSE06": {"s": 0.001, "p": 0.037}, "isotropic_a_MHz": {"HSE06": -4.71, "DD-PBE0": -4.96, "r²SCAN": -5.71, "PBEsol": -3.6}, "core's_part_of_a_in_HSE06_MHz": 3.06, "axial_b_MHz": {"HSE06": -4.07, "DD-PBE0": -3.79, "r²SCAN": -4.64, "PBEsol": -5.19}, "principal_values_in_HSE06_MHz": [-12.9, -0.66, -0.62], "axis_of_b_in_HSE06": "-0.60 -0.11 0.79", "quadrupole_coupling_eQVzz/h_MHz": {"HSE06": 2.02, "DD-PBE0": 2.08, "r²SCAN": 1.83, "PBEsol": 1.67}, "η_in_HSE06": 0.41}], "zero_field_splitting": {"about": "It's for H = D(Sz² − S(S+1)/3) + E(Sx² − Sy²), and has only the electrons' magnetic dipole interaction, in one spin-polarised determinant. That leaves out spin–orbit coupling, which matters beside heavier atoms, or where two spins share one atom or a diatomic. It isn't corrected for spin contamination, which can change it by tens of per cent. A D or an E under about 150 MHz can be wholly the supercell's, and where E is near D/3, D's sign means little. Unless symmetry makes it zero, a small E beside a large D is rough, and is given only as a bound. It missed its check against 8 measured centres in diamond, SiC and h-BN: HSE06's median error in D's size was 42%, with 6 too large, and PBEsol's was 23%.", "D_MHz": {"HSE06": 40541, "DD-PBE0": 42636, "r²SCAN": 38401, "PBEsol": 30372}, "axis_in_HSE06": "0.14 0.83 -0.54"}, "agreement_between_methods": {"about": "Each is against HSE06. The overlap is 1 − Σ|s − s′|/Σ(|s| + |s′|) over all atoms, and is 1 where their spins are the same. The counts and the mean are over the shells above that have a principal value of 5 MHz or more in HSE06, and the mean is of the changes' sizes, in the principal value whose axis lies nearest to that of HSE06's largest.", "DD-PBE0": {"overlap_of_the_atoms'_spins": 0.98, "shells_with_the_same_sign_of_a": "8 of 8", "same_strongest_shell": true, "mean_change_in_the_largest_principal_value_percent": 2}, "r²SCAN": {"overlap_of_the_atoms'_spins": 0.96, "shells_with_the_same_sign_of_a": "8 of 8", "same_strongest_shell": true, "mean_change_in_the_largest_principal_value_percent": 18}, "PBEsol": {"overlap_of_the_atoms'_spins": 0.9, "shells_with_the_same_sign_of_a": "8 of 8", "same_strongest_shell": true, "mean_change_in_the_largest_principal_value_percent": 7}}, "host_crystal": {"space_group": "R-3c", "primitive_cell_Å": ["-4.7596 0.0000 0.0000", "2.3798 -4.1219 0.0000", "-2.3798 1.3740 4.3321"], "supercell_matrix": [[-2, -3, -1], [0, 2, -1], [3, 0, -1]], "nearest_image_Å": 12.7}, "run_times": ["a rough start in PBEsol or PBEsol+U, an HSE06 relaxation, and the couplings in HSE06 and then in the three other methods, in VASP (190 atoms): 5,276 s on 16 vCPUs (AMD EPYC)."]}